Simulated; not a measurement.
{"formula": "CsPb(CO3)F", "space_group": "P-6m2", "property": "surface energy and band edges", "of": {"face": "(0 0 0 1)", "termination": "half a plane of CsF, with PbCO3 at 2.49 Å beneath it as cut"}, "method": {"name": "r²SCAN on a slab", "program": "dft"}, "notes": ["The cut leaves half of one plane on each side, and a face that ends in a whole plane can have very different values.", "The cut breaks 11.8 Cs–O (3.10 Å), 3.9 Cs–F (3.13 Å) and 3.9 Pb–F (2.49 Å) bonds per nm², for the two new faces together.", "The slab is bare and stoichiometric. A learned potential (PET-OMat) chose its cut and starting positions, from which r²SCAN relaxed it.", "The values leave out spin–orbit coupling.", "The remaining notes are on the crystal's structure and ground state.", "The gap in r²SCAN is typically 20 to 30% too narrow, by our tests.", "With spin–orbit coupling a gap in r²SCAN is usually too narrow, so it needn't be nearer the real one than the gap without."], "caution": "Some of these results are doubtful; see the notes after them.", "structure": {"cell": {"a": 5.414, "c": 4.985}, "sites": [["Cs", "1a", 0, 0, 0], ["Pb", "1d", "1/3", "2/3", 0.5], ["C", "1f", "2/3", "1/3", 0.5], ["O", "3k", 0.8041, 0.1959, 0.5], ["F", "1c", "1/3", "2/3", 0]], "relaxed_in": "r²SCAN", "starting_structure": "a measured one from the Crystallography Open Database", "slab": {"atoms": 42, "thickness_A": 15.0, "surface_cell": {"a": 5.41, "b": 9.38, "gamma": 90.0}}}, "values": {"surface_energy_J_per_m2": null, "ionisation_energy_eV": null, "electron_affinity_eV": null}, "ground_state": {"method": "r²SCAN", "program": "dft", "energy_above_hull_meV_per_atom": 0, "magnetic_order": "none"}, "notes_on_the_results": {"notes": ["More than 3.5 Å below the face, neighbouring atoms move 0.5 Å against each other as the slab relaxes, so it may no longer be a piece of this crystal. So its figures are unreliable, and none is given as a value."], "on_the_method": {"known_error": "None applies, since it gives no value."}}, "run_times": {"this_property": ["The learned potential PET-OMat, first guess at the structure, which DFT may not use (7 atoms): 10 s on 4 vCPUs (AMD EPYC).", "The learned potential PET-OMat, screening and relaxations of candidate slabs, 3 runs (at most 128 atoms): from 2.0 min (1 face) to 7.2 min (12 faces) on 16 vCPUs (AMD EPYC), summing to 12 min.", "r²SCAN single point, 14 runs: from 8 s (7 atoms, 80 k-points) to 91 s (35 atoms, 20 k-points, cell with vacuum) on 4 vCPUs, summing to 8.0 min.", "r²SCAN single point, 7 runs (cell with vacuum): from 11 s (28 atoms, 16 k-points) to 36 s (84 atoms, 6 k-points) on 16 vCPUs (AMD EPYC), summing to 2.6 min.", "r²SCAN relaxation in a fixed cell (21 atoms, 9 k-points, cell with vacuum, 5 steps): 34 s on 4 vCPUs (Intel Xeon).", "r²SCAN relaxation in a fixed cell, 8 runs (cell with vacuum): from 9 s (21 atoms, 12 k-points, 5 steps) to 1.8 min (84 atoms, 6 k-points, 9 steps) on 16 vCPUs, summing to 4.7 min.", "r²SCAN single point with band energies, 4 runs (cell with vacuum): from 22 s (35 atoms, 16 k-points, bands at 12 k-points) to 72 s (84 atoms, 6 k-points, bands at 17 k-points) on 16 vCPUs (AMD EPYC), summing to 2.9 min.", "r²SCAN single point with band energies, 2 runs (7 atoms, bands at 1 k-point): 8 s (4×4×4 k-mesh) and 8 s (80 k-points) on 4 vCPUs (Intel Xeon).", "HSE06 single point with band energies (7 atoms, 4×4×4 k-mesh, bands at 2 k-points): 13 s on 16 vCPUs (AMD EPYC).", "HSE06 single point, 3 runs (9 k-points, cell with vacuum): from 16 s (21 atoms) to 36 s (28 atoms) on 16 vCPUs (AMD EPYC), summing to 70 s.", "Together these used 6.8 vCPU-hours.", "These runs were for 5 cuts of its faces together."]}}